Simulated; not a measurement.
{"formula": "CdTe", "space_group": "F-43m", "property": "a dopant's or impurity's charge states, levels and formation energy", "of": {"defect": "interstitial Zn"}, "series": ["Guests between the atoms in CdTe (F-43m)", "Zn between the atoms in different crystals"], "results": {"r²SCAN+rVV10": {"method": {"name": "r²SCAN+rVV10 supercell at one k-point, searched from several starting structures in PBEsol, corrected for its size, and set against HSE06's band edges, with the energies of the states that are stable or nearly so from a larger supercell of 128 atoms at four k-points", "program": "VASP 6.6.1 for the supercells and the alignment of the band edges, and our DFT code for the host's permittivities, gap in HSE06 and competing phases, with our own scripts for the search, the relaxations and the size correction", "known_error": "As it's run here, against 10 measured levels of interstitials (all in Si or Ge), this method was 0.08 eV off on average, or 7% of the gap (18% at worst), where guessing mid-gap is 27% off. Any that it didn't find in the gap (2) count as at its edge. That passed our mark. The tests of the method as it's run here weren't blind: the calculation, and our rules for which values count, were refined after results on those cases had been seen, though nothing was fitted to them. Formation energies were checked only for 8 interstitial 3d metals in Si, and were 0.43 eV (16%) from measured ones on average, and mostly too low.", "formation_energies": "They are VASP's, all lowered by 0.09 eV, which is our DFT code's difference from it on single points at a charge of +2, each with its own elements. That is because VASP's PAW files here are lighter."}, "values": {"host_band_gap_in_HSE06_eV": 1.57, "stable_charges": [2, 0], "further_charges_may_be_stable": true, "transition_levels": [{"charges": "+2/0", "above_valence_band_eV": 1.17, "below_conduction_band_eV": 0.41}], "formation_energy_with_fermi_level_at_valence_band_top_eV": {"+2": -0.52, "+1": 0.65, "0": 1.81}, "formation_energy_with_fermi_level_in_mid_gap_eV": 1.06, "growth_for_these_energies": {"favours_the_defect": "most", "chemical_potentials_from_elements_at_0_K_eV": {"Zn": -0.04}, "in_equilibrium_with": ["elemental Cd", "solid ZnTe from the Materials Project"]}, "capture_of_a_carrier": {"check_of_the_relaxation_energy": {"method": "r²SCAN+rVV10 in VASP, on its own structures, corrected for each cell's size", "in_the_first_supercell_at_one_k_point_eV": 0.39, "in_128_atoms_with_four_k_points_eV": 0.38}, "charge_before": 0, "captures": "hole", "zero_phonon_line_eV": 1.16, "relaxation_energy_eV": 0.39, "mean_phonon_energy_meV": null, "huang_rhys_factor": null, "classical_barrier_to_nonradiative_capture_eV": null, "emission_peak_if_radiative_eV": 0.77, "emission_width_at_300_K_eV": null}}, "bader_charges": {"method": "Bader's partition of r²SCAN+rVV10's density in our DFT code, on VASP's structures and spins, in units of e. They are usually much smaller than formal charges.", "by_the_cell's_charge": {"+2": {"guest": 0.65, "nearest_neighbours": [{"element": "Te", "count": 4, "mean_charge": -0.65, "in_the_perfect_crystal": -0.61}]}, "0": {"guest": 0.02, "nearest_neighbours": [{"element": "Cd", "count": 4, "mean_charge": 0.6, "in_the_perfect_crystal": 0.61}, {"element": "Te", "count": 6, "mean_charge": -0.6, "in_the_perfect_crystal": -0.61}]}}}, "second_code": {"method": "Our DFT code repeated the stable states in r²SCAN+rVV10 as single points on VASP's structures and spins, with its own PAW files and its own energies of the elements. It then searched each for a lower electronic state, with the spin free and the atoms held. The structures, the band edges, any change in a larger supercell and any hydrogen-like estimate are taken from the first calculation, so those aren't checked.", "levels_above_valence_band": {"(+2/0)": {"VASP_eV": 1.17, "dft_eV": 1.19, "difference_as_percent_of_the_gap": 1.8}}, "formation_energy_from_the_elements_in_mid_gap": {"VASP_eV": 1.11, "dft_eV": 1.02, "difference_as_percent": -7.8}, "search_by_charge": {"+2": "It found no state more than 0.05 eV lower.", "0": "It found no state more than 0.05 eV lower."}}, "g0w0": {"method": "Our DFT code ran G₀W₀ from r²SCAN, without spin–orbit coupling, on the host's own cell, with a k-mesh of 4×4×4, and on the defect's closed shells, with the supercell's 54 sites and one k-point. A closed shell's quasiparticle gives the level with the atoms held, and our own code corrects that for the cell's size, taking its charge as a point. VASP's energy of the relaxation that follows is added where an electron leaves, and subtracted where one arrives. A level that takes several electrons at once is the mean of its steps. These levels weren't converged in the cell's size or checked against measurements, and a d or f level can depend strongly on the functional from which G₀W₀ starts.", "host's_gap_eV": 1.75, "levels": {"(+2/0)": {"r²SCAN+rVV10's_level_as_percent_of_HSE06's_gap": 74, "G₀W₀'s_level_above_its_valence_band_eV": 1.37, "as_percent_of_its_gap": 78, "steps": [{"from_charge": 2, "to_charge": 1, "G₀W₀'s_level_with_the_atoms_held_eV": 1.57, "r²SCAN+rVV10's_relaxation_energy_eV": 0.22, "change_in_a_larger_supercell_eV": 0.06}, {"from_charge": 0, "to_charge": 1, "G₀W₀'s_level_with_the_atoms_held_eV": 0.98, "r²SCAN+rVV10's_relaxation_energy_eV": 0.39, "change_in_a_larger_supercell_eV": -0.03}]}}}}, "HSE06": {"method": {"name": "HSE06 supercell at one k-point, with the atoms relaxed from where r²SCAN+rVV10 left them after a search in PBEsol, and corrected for its size, with r²SCAN+rVV10's changes of energy in a larger supercell of 128 atoms at four k-points", "program": "Our DFT code, after the semilocal runs in VASP 6.6.1, with our own scripts for the search, the relaxations and the size correction", "known_error": "As it's run here, against 9 measured levels of interstitials (all in Si or Ge), this method was 0.13 eV off on average, or 12% of the gap (28% at worst), where guessing mid-gap is 26% off. Any that it didn't find in the gap (2) count as at its edge. That missed our pass mark, since it lacked over a fifth of the levels. It gave no value for 1 more. The tests of the method as it's run here weren't blind: the calculation, and our rules for which values count, were refined after results on those cases had been seen, though nothing was fitted to them."}, "values": {"host_band_gap_eV": 1.57, "stable_charges": [2, 0], "further_charges_may_be_stable": true, "transition_levels": [{"charges": "+2/0", "above_valence_band_eV": 1.27, "below_conduction_band_eV": 0.31}]}}, "DD-RSH-CAM": {"method": {"name": "DD-RSH-CAM supercell at one k-point, with the atoms relaxed from where r²SCAN+rVV10 left them after a search in PBEsol, and corrected for its size, with r²SCAN+rVV10's changes of energy in a larger supercell of 128 atoms at four k-points", "program": "Our DFT code, after the semilocal runs in VASP 6.6.1, with our own scripts for the search, the relaxations and the size correction", "known_error": "As it's run here, against 9 measured levels of interstitials (all in Si or Ge), this method was 0.23 eV off on average, or 20% of the gap (54% at worst), and mostly too high, where guessing mid-gap is 26% off. Any that it didn't find in the gap (2) count as at its edge. That missed our pass mark, since it lacked over a fifth of the levels. It gave no value for 1 more. The tests of the method as it's run here weren't blind: the calculation, and our rules for which values count, were refined after results on those cases had been seen, though nothing was fitted to them."}, "values": {"host_band_gap_eV": 1.96, "stable_charges": [2, 1, 0], "further_charges_may_be_stable": true, "transition_levels": [{"charges": "+2/+1", "above_valence_band_eV": 1.54, "below_conduction_band_eV": 0.42}, {"charges": "+1/0", "above_valence_band_eV": 1.56, "below_conduction_band_eV": 0.4}], "capture_of_a_carrier": {"check_of_the_relaxation_energy": {"method": "r²SCAN+rVV10 in VASP, on its own structures, corrected for each cell's size", "in_the_first_supercell_at_one_k_point_eV": 0.28, "in_128_atoms_with_four_k_points_eV": 0.27}, "charge_before": 1, "captures": "hole", "zero_phonon_line_eV": 1.54, "relaxation_energy_eV": 0.31, "mean_phonon_energy_meV": 16, "huang_rhys_factor": 19.5, "classical_barrier_to_nonradiative_capture_eV": 1.23, "emission_peak_if_radiative_eV": 1.23, "emission_width_at_300_K_eV": 0.3}}}}, "agreement": "The functionals r²SCAN+rVV10, HSE06 and DD-RSH-CAM agree that this defect can turn positive (a donor level), but not on its charges: in r²SCAN+rVV10 and HSE06 it is stable at a charge of +2 and 0; in DD-RSH-CAM at +2, +1 and 0. A level counts here however deep it is, and needn't dope the crystal. Further charges may be stable in each. The one level that can be compared is (+2/0): r²SCAN+rVV10 and HSE06 put it 75% and 81% of the way up their gaps, and differ by 6% of the gap. These results aren't independent: the hybrids start from r²SCAN+rVV10's structures and spins, or from each other's, and try no other charge, and r²SCAN+rVV10 takes HSE06's band edges.", "formation_energy_from_the_elements_in_mid_gap": {"about": "The guest comes from its element at 0 K, and any atom that it replaces returns to its own, so no compound limits their chemical potentials. The Fermi level is in the middle of HSE06's gap, and each method has its own lowest charge there. The elements have r²SCAN's structures and magnetic orders in each method, but for weak moments and moves worth under 0.05 eV, and any change that r²SCAN found in a larger supercell is added in each. Unless it's noted otherwise, the r²SCAN and rev-vdW-DF2 values are VASP's, shifted by our DFT code's difference from it on single points in r²SCAN. The HSE06 value comes from the same code and supercells as its levels, with no dispersion forces. The rev-vdW-DF2 value comes from single points in VASP on r²SCAN's structures and spins, at each charge within 0.5 eV of the lowest in r²SCAN. HSE06's and rev-vdW-DF2's formation energies haven't been checked against measurements.", "r²SCAN+rVV10": {"program": "VASP, shifted towards our DFT code", "charge": 2, "energy_eV": 1.02}, "HSE06": {"program": "our DFT code", "charge": 2, "energy_eV": 0.94, "by_charge_with_fermi_level_at_valence_band_top_eV": {"+2": -0.64, "0": 1.9}}, "rev-vdW-DF2": {"program": "VASP, shifted towards our DFT code", "charge": 2, "energy_eV": 1.01}, "agreement": {"on_the_sign": "they agree", "spread_eV": 0.08, "spread_as_percent_of_the_mean_size": 8}}, "explaining_quantities": {"about": "These are for the first supercell, and the charges that came out stable, except those whose energy is only an estimate. Each functional relaxes from the last one's structure, and stops once it's predicted to gain under 8 meV more (16 in r²SCAN, after its first step), so distances may be a few hundredths of an Å off its own minimum, or still the last one's. One k-point can split bonds that should be equal, by as much as 6% for a soft centre in a narrow gap, and so a splitting of that size doesn't show a real distortion. A guest's move off its site may be false too. Orbitals are Kohn–Sham ones at the supercell's one k-point, which misses the band edges, and count from that functional's own valence-band top with no correction for the cell's charge, so they aren't transition levels. The nearest atoms needn't all be bonded.", "host_band_edges_on_r²SCAN+rVV10's_structure_with_the_mean_potentials_aligned": {"r²SCAN+rVV10": {"valence_band_top_eV": 0.0, "conduction_band_bottom_eV": 1.17}, "HSE06": {"valence_band_top_eV": -0.25, "conduction_band_bottom_eV": 1.32}}, "host_static_permittivity_in_r²SCAN_principal_values": [10.4, 10.4, 10.4], "r²SCAN+rVV10": {"moments_and_shares": "within VASP's atomic spheres", "by_charge": {"+2": {"no_atom_moved_in_this_functional": true, "nearest_atoms_Å": {"Te": [2.72, 2.74, 2.76, 2.77], "Cd": [3.36, 3.38, 3.4]}, "largest_move_of_a_host_atom_Å": 0.22, "the_cell's_moment_μB": 0, "highest_filled_orbital": {"eV": -0.12, "percent_on_the_guest": 0}, "lowest_empty_orbital": {"eV": 1.33, "percent_on_the_guest": 32}}, "0": {"no_atom_moved_in_this_functional": true, "nearest_atoms_Å": {"Cd": [2.81, 2.82, 2.85, 2.86], "Te": [3.25, 3.3, 3.33, 3.33, 3.35, 3.4]}, "largest_move_of_a_host_atom_Å": 0.09, "the_cell's_moment_μB": 0, "highest_filled_orbital": {"eV": 0.83, "percent_on_the_guest": 39}, "lowest_empty_orbital": {"eV": 2.14, "percent_on_the_guest": 2}}}}, "HSE06": {"moments_and_shares": "Hirshfeld's and Voronoi's, in our DFT code", "by_charge": {"+2": {"nearest_atoms_Å": {"Te": [2.72, 2.74, 2.76, 2.76], "Cd": [3.38, 3.39]}, "largest_move_of_a_host_atom_Å": 0.21, "the_cell's_moment_μB": 0, "highest_filled_orbital": {"eV": -0.15, "percent_on_the_guest": 0}, "lowest_empty_orbital": {"eV": 1.82, "percent_on_the_guest": 23}}, "0": {"nearest_atoms_Å": {"Cd": [2.82, 2.84, 2.87, 2.88], "Te": [3.25, 3.31, 3.34, 3.34, 3.35, 3.41]}, "largest_move_of_a_host_atom_Å": 0.1, "the_cell's_moment_μB": 0, "highest_filled_orbital": {"eV": 1.0, "percent_on_the_guest": 34}, "lowest_empty_orbital": {"eV": 2.59, "percent_on_the_guest": 3}}}}, "DD-RSH-CAM": {"moments_and_shares": "Hirshfeld's and Voronoi's, in our DFT code", "by_charge": {"+2": {"nearest_atoms_Å": {"Te": [2.74, 2.75, 2.77, 2.77], "Cd": [3.39, 3.4, 3.41, 3.42]}, "largest_move_of_a_host_atom_Å": 0.21, "the_cell's_moment_μB": 0, "highest_filled_orbital": {"eV": -0.16, "percent_on_the_guest": 0}, "lowest_empty_orbital": {"eV": 2.19, "percent_on_the_guest": 24}}, "+1": {"nearest_atoms_Å": {"Te": [2.81, 2.81, 2.85, 2.86], "Cd": [3.31, 3.36, 3.36, 3.37, 3.36, 3.4]}, "largest_move_of_a_host_atom_Å": 0.11, "the_cell's_moment_μB": 1, "moment_on_the_guest_μB": 0.29, "highest_filled_orbital": {"eV": 1.47, "percent_on_the_guest": 28}, "lowest_empty_orbital": {"eV": 2.36, "percent_on_the_guest": 28}}, "0": {"nearest_atoms_Å": {"Cd": [2.83, 2.85, 2.88, 2.89], "Te": [3.25, 3.3, 3.33, 3.34, 3.35, 3.41]}, "largest_move_of_a_host_atom_Å": 0.11, "the_cell's_moment_μB": 0, "highest_filled_orbital": {"eV": 1.19, "percent_on_the_guest": 35}, "lowest_empty_orbital": {"eV": 2.98, "percent_on_the_guest": 3}}}}}, "structure": {"host": {"relaxed_in": "r²SCAN+rVV10", "relaxed_by": "our DFT code", "cell": {"a": 6.517}, "sites": [["Cd", "4a", 0, 0, 0], ["Te", "4c", 0.25, 0.25, 0.25]], "starting_structure": "a measured one from the Crystallography Open Database"}, "defect_in_r²SCAN+rVV10": {"supercell_vectors_Å": [[9.775, 0.0, -9.775], [0.0, 9.775, -9.775], [9.775, 9.775, 0.0]], "the_16_nearest_atoms_from_the_guest_by_charge_Å": {"+2": [["Te", -1.57, 1.56, 1.59], ["Te", 1.6, 1.54, -1.6], ["Te", 1.59, -1.63, 1.57], ["Te", -1.57, -1.63, -1.58], ["Cd", 0.03, 3.36, 0.0], ["Cd", -3.38, -0.02, 0.01], ["Cd", 0.02, -0.02, 3.4], ["Cd", 0.01, -0.03, -3.41], ["Cd", 3.41, -0.04, -0.02], ["Cd", 0.01, -3.45, -0.01], ["Te", -1.63, 4.85, -1.66], ["Te", 1.69, 4.86, 1.65], ["Te", -4.88, 1.62, -1.66], ["Te", -4.88, -1.69, 1.66], ["Te", -1.64, 1.6, -4.91], ["Te", 4.92, 1.6, 1.64]], "0": [["Cd", 1.61, 1.66, 1.59], ["Cd", -1.59, 1.68, -1.62], ["Cd", -1.65, -1.61, 1.68], ["Cd", 1.69, -1.59, -1.67], ["Te", 0.03, -3.25, 0.0], ["Te", -3.3, 0.06, 0.04], ["Te", -0.03, 0.05, 3.33], ["Te", 0.07, 0.07, -3.33], ["Te", 3.35, 0.06, -0.05], ["Te", 0.0, 3.4, -0.01], ["Cd", -1.62, -4.83, -1.63], ["Cd", -4.87, -1.56, -1.62], ["Cd", 1.66, -4.83, 1.66], ["Cd", -1.61, -1.54, -4.91], ["Cd", 1.65, -1.56, 4.91], ["Cd", 4.93, -1.54, 1.63]]}}}, "notes": {"on all the methods": ["Charges from +2 to 0 were calculated, in a supercell of 54 atoms whose images lie 13.8 Å apart. There, at one mean-value k-point, away from Γ, VASP relaxed 87 defect structures with PBEsol, and then, with r²SCAN+rVV10, the best at each charge that the defect held. A relaxation stops, often at its first step in the second functional, once it is predicted to gain under 4 meV more in the first or 8 meV in the second (16 after its first step), and that gain is counted. One that runs out of steps may have up to 50 meV left. The size correction (after Kumagai and Oba) uses a static permittivity of 10.4. Of the structures in PBEsol, 72 began from random places, at charges of +2, +1 and 0. An earlier best structure at each such charge was also relaxed further in PBEsol, towards a tolerance of 0.2 meV. Where PBEsol left other forms near the best there, the lowest few were relaxed in r²SCAN+rVV10 too. Last, three in PBEsol began from the best structure of a nearby charge. That stage found no clearly lower state that is counted.", "No run was made at a negative charge, since the search stops where PBEsol shows no level of the defect's own for more electrons, so such a state isn't ruled out.", "Only its likeliest places and some random ones were calculated, so a lower one may have been missed.", "A guest that takes a host atom's site, and leaves that atom between the others, can count as this defect too, but the search often misses such forms. The values aren't compared with those of the two as separate defects, which may cost less.", "Only the nearest neighbours are listed, so longer bonds may be left out.", "Every value leaves out spin–orbit coupling, which in r²SCAN+rVV10 narrows the host's gap by 0.26 eV (22%).", "The host was relaxed with its symmetry kept. On a coarser k-mesh that both codes took, VASP's gap with the supercell's PAW files differs from our DFT code's in HSE06 by −0.092 eV (−5.8%), and in DD-RSH-CAM by −0.060 eV (−3.1%). The conduction-band bottom is set by our DFT code's gap, so depths below it from VASP's cells would change by as much against VASP's own.", "DD-RSH-CAM's share of exact exchange comes from the electronic permittivity in r²SCAN, and wasn't made self-consistent. Fitted to the screening in the random-phase approximation on r²SCAN's bands, its inverse range is 1.14 Å⁻¹.", "The search can still miss a lower structure. In 91 settled defects of a random sample, twelve further random starting structures at each charge that they held lowered the least energy at some Fermi level by over 0.1 eV in 11, in r²SCAN's first supercell. The median of those falls was 0.4 eV (17% of the gap), and the largest 1.9 eV. Counting unstable charges too, 27 of 424 states fell by over 0.1 eV. This record's search had one more round than was tested there, and how often that still misses a structure wasn't measured.", "To scale any error here, 0.1 eV is 6.3% of this crystal's gap in HSE06. The tests and other runs of ours that the methods' notes cite mostly used earlier builds of the programs."], "on r²SCAN+rVV10": ["Aligned by the mean electrostatic potential, HSE06's valence-band top lies 0.25 eV below r²SCAN+rVV10's, and its conduction-band bottom 0.15 eV above r²SCAN+rVV10's, whose gap is 1.17 eV with the supercell's settings. Unless it is said below, a deep level stays put while those edges move, so its depth changes by that edge's shift.", "With r²SCAN+rVV10, VASP also relaxed the states that are stable or nearly so in a larger supercell, of 128 atoms whose images lie 18.4 Å apart, and corrected them likewise. That changed their energies by −0.04 eV at +2, +0.02 eV at +1 and −0.01 eV at 0. In that cell they and the perfect crystal were last relaxed with four k-points in place of one, which by itself changed their energies by up to 0.01 eV. The results include those changes, while the structures and the relaxation that follows a capture are the first cell's. Any other charge takes the change of the nearest one that was repeated. Counting from the valence-band top, the first cell alone gave (+2/+1) at 1.11 eV; (+1/0) at 1.19 eV.", "The level (+2/0) takes more than one electron at once, but there the charge +1 lies 0.01 eV higher, so near that a negative U isn't shown.", "At a charge of +2, it has 4 Te at 2.72 to 2.77 Å. At a charge of 0, it has 4 Cd at 2.81 to 2.86 Å and 6 Te at 3.25 to 3.40 Å.", "From its element at 0 K, whatever else that would form, it costs 0.04 eV less.", "At a charge of 0 the defect can capture a hole from the valence-band top, which frees 1.16 eV. The atoms then rearrange, by 22.5 amu^½ Å in mass-weighted distance, and give 0.39 eV to phonons, so the emission peaks at 0.77 eV. Of that relaxation, 0.07 eV is the correction for the cell's size, mostly for the ions' polarisation beyond it. The motion and its forces are only those within the cell. An atom moves by 1.5 Å or more, even to the nearest copy of the final structure. Any error in HSE06's gap passes into these energies. So this capture's relaxation probably includes a step from one well to another, which one pair of parabolas doesn't describe, and no phonon energy, Huang–Rhys factor, barrier or width is given. This capture is at the level (+1/0), 1.16 eV above the valence-band top and 0.41 eV below the conduction-band bottom. That isn't among the levels above, since the state at a charge of +1 misses being stable by 0.01 eV where it comes nearest. In that state, with one unpaired electron and 40% of the atoms' spin on one Zn, it has 4 Te at 2.79 to 2.85 Å and 6 Cd at 3.31 to 3.40 Å. In our tests of an earlier version of this method in GaN, emission peaks were 0.15 to 0.9 eV too low, or 4 to 26% of its gap.", "With the Fermi level less than 0.26 eV above the valence-band top its energy is below zero, so it would form until it had pushed the Fermi level back.", "The chemical potentials rest on energies at 0 K in r²SCAN+rVV10, by our DFT code, of the elements, the host and any competing phases, each relaxed within its symmetry and searched for lower magnetic states in small cells. Those phases were picked from lists of known and predicted crystals by earlier calculations and learned potentials' estimates, so one may have been missed. Unmeasured cells that seem to be only the host with a little of the guest weren't counted."], "on HSE06": ["Our DFT code then relaxed the perfect cell and three of the defect's structures in HSE06, on the same lattice but without dispersion forces. The perfect cell's atoms hardly moved. The valence-band top is the perfect cell's highest level, moved by HSE06's step from its k-point to the true top, and the gap of 1.6 eV is HSE06's by our DFT code.", "At each structure's end our DFT code searched for a lower electronic state, with the net spin free. The atoms were held in that search, so it can miss a state that is lower only once they have moved. For the states that count it found none more than 0.03 eV lower.", "With r²SCAN+rVV10, VASP also relaxed the states that are stable or nearly so in a larger supercell, of 128 atoms whose images lie 18.4 Å apart, and corrected them likewise. That changed their energies by −0.04 eV at +2, +0.02 eV at +1 and −0.01 eV at 0. In that cell they and the perfect crystal were last relaxed with four k-points in place of one, which by itself changed their energies by up to 0.01 eV. HSE06 wasn't run in that cell, and its energies at those charges are given the same changes. Any other charge takes the change of the nearest one that was repeated.", "As the Fermi level rises through the gap, the defect's charge goes from +2 to 0. (+2/0) lies 1.27 eV above the valence-band top and 0.31 eV below the conduction-band bottom. It takes more than one electron at once, but there the charge +1 lies 0.01 eV higher, so near that a negative U isn't shown. No negative state was found to be stable in the gap.", "Counting from the valence-band top, the study from r²SCAN+rVV10's energies, in the same gap, has (+2/0) at 1.17 eV.", "At a charge of +2, it has 4 Te at 2.72 to 2.76 Å. At a charge of 0, it has 4 Cd at 2.82 to 2.88 Å and 6 Te at 3.25 to 3.41 Å.", "The defect's own relaxation in HSE06 gained 0.00 eV at +2, 0.00 eV at +1 and 0.01 eV at 0.", "The following capture's numbers are only for information, and aren't settled, since one of its two states isn't counted as stable. At a charge of 0 the defect can capture a hole from the valence-band top, which frees 1.26 eV. The atoms then rearrange, by 22.5 amu^½ Å in mass-weighted distance, and give 0.43 eV to phonons, so the emission peaks at 0.83 eV. Of that relaxation, 0.07 eV is the correction for the cell's size, mostly for the ions' polarisation beyond it. The motion and its forces are only those within the cell. An atom moves by 1.5 Å or more, even to the nearest copy of the final structure. Any error in HSE06's gap passes into these energies. So this capture's relaxation probably includes a step from one well to another, which one pair of parabolas doesn't describe, and no phonon energy, Huang–Rhys factor, barrier or width is given. This capture is at the level (+1/0), 1.26 eV above the valence-band top and 0.32 eV below the conduction-band bottom. That isn't among the levels above, since the state at a charge of +1 misses being stable by 0.01 eV where it comes nearest. In that state, with one unpaired electron, it has 4 Te at 2.79 to 2.85 Å and 6 Cd at 3.31 to 3.40 Å."], "on DD-RSH-CAM": ["Our DFT code then relaxed the perfect cell and three of the defect's structures in DD-RSH-CAM, on the same lattice but without dispersion forces. The perfect cell's atoms hardly moved. The valence-band top is the perfect cell's highest level, moved by DD-RSH-CAM's step from its k-point to the true top, and the gap of 2.0 eV is DD-RSH-CAM's by our DFT code. DD-RSH-CAM's share of exact exchange falls from 100% at short range to 13% at long range, which is the inverse of the crystal's electronic permittivity, and is half way between at 0.4 Å.", "At each structure's end our DFT code searched for a lower electronic state, with the net spin free. The atoms were held in that search, so it can miss a state that is lower only once they have moved. For the states that count it found none more than 0.03 eV lower.", "With r²SCAN+rVV10, VASP also relaxed the states that are stable or nearly so in a larger supercell, of 128 atoms whose images lie 18.4 Å apart, and corrected them likewise. That changed their energies by −0.04 eV at +2, +0.02 eV at +1 and −0.01 eV at 0. In that cell they and the perfect crystal were last relaxed with four k-points in place of one, which by itself changed their energies by up to 0.01 eV. DD-RSH-CAM wasn't run in that cell, and its energies at those charges are given the same changes. Any other charge takes the change of the nearest one that was repeated.", "As the Fermi level rises through the gap, the defect's charge goes from +2 to +1, then 0. (+2/+1) lies 1.54 eV above the valence-band top and 0.42 eV below the conduction-band bottom. (+1/0) lies 1.56 eV above the valence-band top and 0.40 eV below the conduction-band bottom. No negative state was found to be stable in the gap.", "Counting from the valence-band top, the study from r²SCAN+rVV10's energies, in HSE06's gap of 1.6 eV, has (+2/0) at 1.17 eV. That puts (+2/0) 0.41 eV below HSE06's conduction-band bottom.", "At a charge of +2, it has 4 Te at 2.74 to 2.77 Å. At a charge of +1, with one unpaired electron, it has 4 Te at 2.81 to 2.86 Å and 6 Cd at 3.31 to 3.40 Å. At a charge of 0, it has 4 Cd at 2.83 to 2.89 Å and 6 Te at 3.25 to 3.41 Å.", "The defect's own relaxation in DD-RSH-CAM gained 0.01 eV at +2, 0.01 eV at +1 and 0.02 eV at 0.", "At a charge of +1 the defect can capture a hole from the valence-band top, which frees 1.54 eV. The atoms then move, by 3.1 amu^½ Å in mass-weighted distance, and give 0.31 eV to phonons, so the emission peaks at 1.23 eV. Of that relaxation, 0.11 eV is the correction for the cell's size, mostly for the ions' polarisation beyond it. The motion and its forces are only those within the cell. By the forces that set off that motion, the phonons' mean energy is 16 meV, and so the Huang–Rhys factor is 20. That makes the band 0.16 eV wide at half its height in the cold, and 0.30 eV at 300 K. The two states' parabolas cross 1.2 eV up, which is the classical barrier to capture without light. Any error in DD-RSH-CAM's gap passes into these energies. Stiff modes rule the phonons' mean energy, so the Huang–Rhys factor is a lower bound. This hybrid's light, as it's calculated here, wasn't checked against measurement.", "The charge +1 is stable by only 0.01 eV, which is within this method's error, so it may not be stable at all."]}, "run_times": ["HSE06 single point, with a search for lower states, in our DFT code, 2 runs (54 to 55 atoms): 445 to 1,109 s each on 8 vCPUs (Intel Xeon).", "HSE06 relaxation, with a search for lower states, in our DFT code, 5 runs (54 to 55 atoms): 184 to 1,057 s each on 8 vCPUs (AMD EPYC, Intel Xeon).", "HSE06 band edges of the host in our DFT code (2 atoms): 4 s on 16 vCPUs (AMD EPYC).", "DD-RSH-CAM single point, with a search for lower states, in our DFT code, 2 runs (54 to 55 atoms): 276 to 367 s each on 8 vCPUs (AMD EPYC, Intel Xeon).", "DD-RSH-CAM relaxation, with a search for lower states, in our DFT code, 4 runs (54 to 55 atoms): 197 to 1,408 s each on 8 vCPUs (AMD EPYC, Intel Xeon).", "DD-RSH-CAM band edges of the host in our DFT code (2 atoms): 7 s on 16 vCPUs (AMD EPYC).", "HSE06 single point of a reference in our DFT code (2 atoms): 15 s on 8 vCPUs (AMD EPYC).", "r²SCAN+rVV10 single point, with a search for lower states, in our DFT code, 3 runs (54 to 55 atoms): 68 to 98 s each on 8 vCPUs (AMD EPYC, Intel Xeon).", "r²SCAN+rVV10 single point of a reference in our DFT code (2 atoms): 4 s on 8 vCPUs (AMD EPYC).", "G₀W₀ of the host in our DFT code (2 atoms): 11 s on 16 vCPUs (AMD EPYC).", "G₀W₀ of a doped supercell in our DFT code, 2 runs (55 atoms): 153 to 201 s each on 16 vCPUs (AMD EPYC, Intel Xeon)."]}